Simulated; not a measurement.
{"property": "cleavage", "host": "Cu", "host_structure": "fcc", "plane": "(2 1 0)", "series": ["The cleavage of fcc Cu", "The cleavage of fcc crystals on (2 1 0)"], "definition": "The work of separation is the energy to part the crystal at a cut, per unit area, and so is the sum of the two new faces' energies. The rigid one moves the two sides apart with no atom relaxed, and the traction is its slope with the opening. The cut is the one with the lowest relaxed work that was found in the plane's own cell, and the lowest work also counts any wider cell that was searched. Griffith's toughness is the stress intensity at which a sharp mode-I crack on this plane releases the lowest work, by anisotropic elasticity in plane strain. It is given as a range over the directions of the crack's front. It leaves out lattice trapping and plastic flow, so a ductile metal's real toughness is far higher. The z axis is the plane's normal, so a slab's upper face is (2 1 0).", "method": "r²SCAN in VASP 6.6.1 (a patched build), on 20 atoms that are 16.0 Å thick, in a cell of 3.57 × 4.38 Å at 66°, with about 12.5 Å of vacuum once they're apart. The learned potential PET-MAD ranked 1 cut of the plane's own cell, and searched the lowest for other forms, in 32 relaxations from shakes and bursts of heat. It searched 2 doubled cells likewise, for reconstructions and stepped cuts, in 110 more. r²SCAN then relaxed the starts that are listed, and every value and structure here is DFT's. No atom was added or removed, and a reconstruction of a longer period would be missed. Proposed forms in which a layer peels off, or a whole dense plane of a clean face slides onto other sites, were left out, since in a metastable crystal they begin another phase. The slab's middle, with 6 of its atoms, was held as in the crystal. The rest was relaxed on 108 k-points, and the energy is on 288 k-points, with Methfessel–Paxton smearing of 0.3 eV and, where its faces differ, a dipole correction. A relaxation had that only if the slab has a gap and its two vacuum levels differ by over 1 eV. The closed cell has the same points in the plane, and its cut was opened by lengthening its third vector, with fewer points along that as it opens, which can move the curve's tail by up to 3% of the work. All values are from plane waves to 600 eV and the PAW dataset Cu_GW. Stresses were corrected for the basis's Pulay stress. The clean cells were run without spin. PBEsol, RPBE and r²SCAN+rVV10 repeated the key energies, and the traction at r²SCAN's peak, as single points on its structures, strained to their own lattices, but for r²SCAN+rVV10, which is on r²SCAN's. The other functionals had the starting moments of r²SCAN's magnetic states, and tried no others. Bader's charges are from critic2. Neighbours are listed out to 3.08 Å, or to 1.22 times the nearest one's distance if that is more, and gaps are those on the k-mesh. There is no spin–orbit coupling, zero-point motion or temperature.", "known_errors": "The main method missed its check against published measurements, most of them taken from abstracts or at second hand: Griffith's toughness was off by 64% (1.3 MPa√m) at the median of 12 measured planes of metallic crystals, and too low in 9, as plastic flow adds to the real one, and the order was right in 60% of the pairs whose measurements differ by over 30%. The plane of lowest toughness was one that is seen to cleave most readily in 36 of 47 crystals. In a sample of planes, a finer k-mesh or a thicker slab moved the work by under 1%, but by 3% where a face reconstructs deeply. Single points in a second code, our DFT code, on the same structures gave most works within 2%, and all within about 4%. With dispersion a slab still attracts its images: twice the vacuum raised such functionals' works by up to 0.013 J/m², which is 3% of a layered crystal's. A harder search of the wider cells was then added wherever a wider form competes, except in metallic elements, but such a plane may have a still lower one. The traction is that of the cut of the lowest rigid work, and on the learned potential another cut's peak is over 10% lower in 4% of planes.", "rigid_work_of_separation_J_per_m2": {"r2SCAN": 3.94, "PBEsol": 4.13, "RPBE": 2.84, "r2SCAN+rVV10": 4.55}, "relaxed_work_of_separation_J_per_m2": {"r2SCAN": 3.81, "PBEsol": 4.0, "RPBE": 2.74, "r2SCAN+rVV10": 4.41}, "agreement_on_the_lowest_work": "The methods span 1.67 J/m², or 45% of their mean size.", "peak_traction_GPa": {"r2SCAN": 22.9, "PBEsol": 24.2, "RPBE": 17.7, "r2SCAN+rVV10": 24.6}, "agreement_on_the_traction": "The methods span 6.9 GPa, or 31% of their mean size.", "opening_at_the_peak_r2SCAN_ang": 0.6, "Griffith_toughness_r2SCAN_MPa_sqrt_m": [0.77, 0.83], "stiffness_along_the_normal_r2SCAN_GPa": 242, "cut": {"bonds_broken_in_the_cell": "10 Cu–Cu of 2.53 Å", "outermost_atoms": "1 Cu on both faces", "gap_between_its_atomic_planes_ang": 0.8, "bonds_broken_per_nm2": 70.0, "rigid_work_per_broken_bond_r2SCAN_eV": 0.35}, "perfect_crystal_r2SCAN": {"space_group": "Fm-3m (225)", "conventional_cell_to_which_the_indices_refer": {"a_ang": 3.573}, "atoms": [{"element": "Cu", "neighbours_ang": "12 Cu at 2.527", "bader_charge_e": 0.0}]}, "rigid_opening_r2SCAN": {"columns": ["opening_ang", "energy_J_per_m2", "traction_GPa"], "rows": ["0 | 0.0 | -0.16", "0.15 | 0.099 | 12.3", "0.3 | 0.337 | 18.9", "0.45 | 0.646 | 21.9", "0.6 | 0.983 | 22.9", "0.8 | 1.432 | 22.1", "1.05 | 1.952 | 19.4", "1.4 | 2.55 | 15.1", "1.9 | 3.15 | 9.35", "2.6 | 3.608 | 4.48", "3.6 | 3.855 | 1.34", "apart | 3.939 | –"]}, "starts_on_the_coarser_mesh_r2SCAN": [{"start": "the rigid cut", "work_J_per_m2": 3.81, "ended": "as the one given"}, {"start": "a shake of the best", "work_J_per_m2": 3.81}], "relaxed_slab_r2SCAN": {"work_function_eV": 4.27, "outermost_atoms_of_either_face": [{"element": "Cu", "depth_ang": 0.0, "moved_outwards_ang": -0.13, "moved_sideways_ang": 0.02, "neighbours_ang": "1 Cu at 2.409, 2 Cu at 2.432, 2 Cu at 2.482, 1 Cu at 2.505", "bader_charge_e": 0.0}, {"element": "Cu", "depth_ang": 0.68, "moved_outwards_ang": -0.01, "moved_sideways_ang": 0.0, "neighbours_ang": "2 Cu at 2.482, 3 Cu at 2.502, 4 Cu at 2.523", "bader_charge_e": -0.02}, {"element": "Cu", "depth_ang": 1.43, "moved_outwards_ang": 0.04, "moved_sideways_ang": 0.01, "neighbours_ang": "2 Cu at 2.432, 2 Cu at 2.501, 1 Cu at 2.514, 1 Cu at 2.526, 2 Cu at 2.549, 3 Cu at 2.563", "bader_charge_e": 0.0}, {"element": "Cu", "depth_ang": 2.27, "moved_outwards_ang": -0.01, "moved_sideways_ang": 0.02, "neighbours_ang": "1 Cu at 2.409, 2 Cu at 2.511, 6 Cu at 2.523, 1 Cu at 2.531, 2 Cu at 2.562", "bader_charge_e": 0.02}], "structure": {"cell_ang": [[3.573, 0.0, 0.0], [1.787, 3.995, 0.0], [0.0, 0.0, 27.7]], "atoms_ang": ["Cu 0.000 -2.380 6.384", "Cu 0.000 -4.792 7.062", "Cu 0.000 -7.206 7.810", "Cu 0.000 -9.572 8.657", "Cu 0.000 -11.974 9.456", "Cu 0.000 -14.384 10.243", "Cu 0.000 -16.783 11.042", "Cu 0.000 -19.176 11.843", "Cu 0.000 -21.573 12.642", "Cu 0.000 -23.971 13.441", "Cu 0.000 -26.368 14.240", "Cu 0.000 -28.765 15.039", "Cu 0.000 -31.162 15.838", "Cu 0.000 -33.555 16.640", "Cu 0.000 -35.954 17.439", "Cu 0.000 -38.364 18.226", "Cu 0.000 -40.766 19.024", "Cu 0.000 -43.132 19.872", "Cu 0.000 -45.546 20.619", "Cu 0.000 -47.958 21.297"]}}, "run_times": ["r²SCAN relaxation of the crystal, in VASP (1 atoms): 227 s on 16 vCPUs (AMD EPYC).", "a search of cuts and their faces on the learned potential PET-MAD (20 atoms): 92 s on 16 vCPUs (Intel Xeon).", "r²SCAN relaxation of a slab, in VASP (20 atoms): 1,367 s on 16 vCPUs (AMD EPYC).", "r²SCAN relaxation of a slab, from a shake, in VASP (20 atoms): 1,740 s on 16 vCPUs (AMD EPYC).", "r²SCAN single point of the closed cell, in VASP (20 atoms): 2,412 s on 16 vCPUs (AMD EPYC).", "r²SCAN single point of a slab, in VASP, 2 runs (20 atoms): 1,559 to 1,994 s each on 16 vCPUs (AMD EPYC).", "r²SCAN single point of a partly opened cut, in VASP, 10 runs (20 atoms): 1,949 to 5,561 s each on 16 vCPUs (AMD EPYC, Intel Xeon).", "PBEsol relaxation of the crystal, in VASP (1 atoms): 38 s on 16 vCPUs (AMD EPYC).", "PBEsol single point of the closed cell, in VASP (20 atoms): 1,211 s on 16 vCPUs (AMD EPYC).", "PBEsol single point of a slab, in VASP, 2 runs (20 atoms): 1,063 to 1,306 s each on 16 vCPUs (AMD EPYC).", "PBEsol single point of a partly opened cut, in VASP (20 atoms): 1,961 s on 16 vCPUs (AMD EPYC).", "RPBE relaxation of the crystal, in VASP (1 atoms): 43 s on 16 vCPUs (AMD EPYC).", "RPBE single point of the closed cell, in VASP (20 atoms): 1,173 s on 16 vCPUs (Intel Xeon).", "RPBE single point of a slab, in VASP, 2 runs (20 atoms): 1,151 to 1,294 s each on 16 vCPUs (AMD EPYC).", "RPBE single point of a partly opened cut, in VASP (20 atoms): 2,258 s on 16 vCPUs (AMD EPYC).", "r²SCAN+rVV10 single point of the closed cell, in VASP (20 atoms): 3,012 s on 16 vCPUs (AMD EPYC).", "r²SCAN+rVV10 single point of a slab, in VASP, 2 runs (20 atoms): 1,785 to 2,144 s each on 16 vCPUs (AMD EPYC, Intel Xeon).", "r²SCAN+rVV10 single point of a partly opened cut, in VASP (20 atoms): 3,935 s on 16 vCPUs (AMD EPYC).", "a search of faces in a wider cell on the learned potential PET-MAD, 2 runs (40 atoms): 291 to 340 s each on 16 vCPUs (AMD EPYC).", "r²SCAN phonons and stiffness of the unstrained crystal, in VASP (32 atoms): 7,975 s on 32 vCPUs (AMD EPYC)."]}